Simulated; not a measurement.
{"formula": "Ta4FeRh", "space_group": "P4/mcc", "property": "magnetic ordering temperature, exchange couplings and magnons", "method": {"name": "r²SCAN linear response, with a classical Monte Carlo", "program": "The DFT code and UppASD 6.0.2"}, "notes": ["The spins are turned slightly, with all the electrons free to relax, and the energy is mapped on E = −Σ J e·e over pairs of unit vectors, so a positive J favours parallel spins.", "The Curie–Weiss temperature is much rougher than an ordering temperature, and can have the wrong sign where couplings compete.", "A coupling's neighbours are the number of such pairs that an atom of its first site has, on average.", "The values leave out spin–orbit coupling.", "The remaining notes are on the crystal's structure and ground state.", "r²SCAN puts the magnetic metals Cr, Fe and Co too low in energy beside many of their compounds, so one that has been made can seem unstable, most of all where that element is among its competing phases.", "r²SCAN can give a metal moments that are too large, or that the real one lacks, and can choose the wrong order."], "caution": "Some of these results are doubtful; see the notes after them.", "structure": {"cell": {"a": 6.202, "c": 5.085}, "sites": [["Ta", "8m", 0.1525, 0.3336, 0], ["Fe", "2a", 0, 0, 0.25], ["Rh", "2c", 0.5, 0.5, 0.25]], "relaxed_in": "r²SCAN", "starting_structure": "a calculated one from the Alexandria database"}, "values": {"curie_temperature_K": 236, "mean_field_temperature_K": 435, "curie_weiss_temperature_K": 435, "model_keeps_the_order": true, "magnon_bandwidth_meV": 467, "spin_wave_stiffness_meV_Å2": 598, "exchange_stiffness_pJ_per_m": 1.9, "mean_spins_with_what_they_induce_μB": {"Fe": 0.79}, "chief_couplings": [{"pair": "Fe–Fe", "distance_Å": 2.54, "neighbours": 2, "J_meV": 31.4}, {"pair": "Fe–Fe", "distance_Å": 5.09, "neighbours": 2, "J_meV": 13.6}, {"pair": "Fe–Fe", "distance_Å": 6.2, "neighbours": 4, "J_meV": 4.5}, {"pair": "Fe–Fe", "distance_Å": 6.7, "neighbours": 8, "J_meV": -1.2}, {"pair": "Fe–Fe", "distance_Å": 7.63, "neighbours": 2, "J_meV": 4.7}, {"pair": "Fe–Fe", "distance_Å": 9.13, "neighbours": 8, "J_meV": 0.42}]}, "ground_state": {"method": "r²SCAN", "program": "dft", "energy_above_hull_meV_per_atom": 108, "magnetic_order": "ferromagnetic"}, "notes_on_the_results": {"notes": ["In this calculation it is a metal. The moment on Ta (0.12 μB) counts as induced, and not as a spin. Induced moments are by Hirshfeld's partitioning.", "All of one atom's couplings add up to: Fe +112 meV. The model fades them out between 12 and 24 Å, and each sum is of the faded ones, though the chief couplings are given whole.", "In the model this order is stable against every small turn, so no spiral, canting or other order lies lower.", "Moments this small change their size as they turn, which the model leaves out, so the temperatures may be wrong by a factor of two or more.", "The magnons are from linear spin-wave theory without anisotropy. Their stiffness is the geometric mean of three principal values that run from 300 to 2400 meV Å². The higher magnons would be broadened by the electrons' spin flips. The model holds these small moments at a fixed size, so its magnons may be far off.", "The response is on a k-mesh of 432 points, with a smearing of 0.1 eV.", "A metal's distant couplings converge slowly. In our test on 142 metals of up to 16 atoms, by the force theorem, a k-mesh 1.5 times as fine, with the couplings faded out by 36 Å, changed the mean-field temperature by a median 1%. It changed those stiffnesses and magnon speeds that we would give as values by a median 3%, and one in ten by over 14%, and it reversed the order's stability against small turns in 9 of the metals."]}, "run_times": {"this_property": ["r²SCAN single point (12 atoms, 72 k-points, spin-polarised, light settings): 14 s on 4 vCPUs (Intel Xeon).", "r²SCAN single point with exchange couplings (12 atoms, 432 k-points, spin-polarised): 14 min on 8 vCPUs (Intel Xeon).", "UppASD, classical Heisenberg Monte Carlo temperature scan with the model's ground state and spin waves (2 spins and 590 couplings per cell, supercells of some thousands of spins): 7.5 min on 2 vCPUs (Intel Xeon).", "Together these used 2.1 vCPU-hours."]}}